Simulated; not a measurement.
{"material": "amorphous SiO₂/largely crystalline HfO₂ with an oxide layer of 75% Be and 25% Mg", "family": "dipole layers between amorphous silica and largely crystalline hafnia", "design": {"dopant": "Be", "codopant": "Mg", "share": 25}, "added_cations_1e14_per_cm2": {"Be": 5.44, "Mg": 1.81}, "method": "Learned potentials made this structure. NEP89 quenched the two films, and PET-MAD relaxed them, and then, with every mass set to 25 u, melted the middle of the stack at 5000 K, held it at 3200 K for 4.5 ps, cooled it to 1400 K in 9 ps and then to 100 K, and relaxed it. r²SCAN at 500 eV (PAW, Γ point, dipole correction) then relaxed it for up to 12 steps, towards 0.12 eV/Å. Atoms tagged 0 stayed where the potentials put them, and those tagged 2 moved as one body. The undoped stacks' and crystalline oxides' values were calculated beforehand in the DFT code, with the same PAW files. A threshold shift is the vacuum step of a blank, which is the same stack with a layer of HfO₂, less this stack's.", "check_against_measurements": "This method missed its check: for six elements, differences between mean shifts were 0.32 V off, where 0.25 was allowed and predicting no change gives 0.44. That supports a large change's direction, and not its size. The other quantities are unchecked. No measured shift was compared for Be.", "limits": "There is no silicon channel, gate metal or fixed charge, and the layer was put at the interface by hand. The potentials have no explicit long-range electrostatics. PET-MAD's energies favour large dipoles more than r²SCAN's do, so it probably exaggerates differences between layers. The slab's free faces can set its gap. The melt's height is fixed by an assumed volume for each oxide, which the added thickness mostly repeats.", "note": "This is one small glass. Its step scatters from glass to glass by 0.6 to 1.2 V, depending on the layer, so only the mean of many is a prediction. A state's shares are as the DFT code divides it among the atoms, and another division would give other shares.", "zero_of_the_shifts": "The blank only adds HfO₂ to HfO₂, which should shift nothing, yet its vacuum step lies 0.26 ± 0.05 V from that of the stack with no layer, for an unknown cause. So the zero of these shifts is unsure by about that much, and those from the blank were mostly more negative than the measured ones.", "threshold_shift_of_all_cells_V": {"mean": 0.016, "standard_error": 0.08, "cells": 127, "mean_from_the_stack_with_no_layer": 0.277}, "r2SCAN": {"vacuum_step_hafnia_less_silica_eV": -1.717, "slab_gap_eV": 3.95, "highest_filled_state_shares": {"Si": 0.05, "O": 0.94, "Hf": 0.0, "Be": 0.0, "Mg": 0.01}, "lowest_empty_state_shares": {"Si": 0.01, "O": 0.42, "Hf": 0.55, "Be": 0.02, "Mg": 0.0}, "threshold_shift_V": 0.191, "largest_force_left_eV_per_angstrom": 0.037, "dopants": {"Be": {"effective_coordination_number": 2.99, "oxygen_bond_angstrom": 1.586, "share_of_its_oxygens_on_Si": 0.75, "share_of_its_oxygens_on_Hf": 0.38}, "Mg": {"effective_coordination_number": 4.28, "oxygen_bond_angstrom": 2.06, "share_of_its_oxygens_on_Si": 0.89, "share_of_its_oxygens_on_Hf": 0.33}}, "Si_O_Si_bridges": 38, "oxygens_on_one_Si": 20, "O_O_bonds": 0}, "structure_from_the_learned_potentials": {"cell_angstrom": [10.5, 10.5, 28.0], "elements": "Si Si O O Si O Si O Si Si O O O O O O Si O O Si O O Si O O O O O Si O O O O Si O O Si Si O O Si O Si Si O O Si Si O O O O O O Si O O O O O O O Si O O Si O Si Si O O Si O O O Hf Hf O Hf Hf O Hf Hf O O O O O O Hf O O O O O O O O O Hf Hf O O O Hf Hf O O O Hf O O O O Hf O Hf O O Hf Hf O Hf Hf Hf Hf O O O O O Hf O Hf O O O O O Hf O O O Hf Be Be O O Mg O Be O Be Mg O O O Be Be O", "tags": "1010111100011110001000011011000000011001111000111010100111000110000100011122122211121221221112212221211211121222212111221211212111222211212111221111111111111111", "positions_angstrom": [[1.234, 4.381, 14.833], [3.743, 7.962, 6.348], [9.512, 7.372, 13.366], [6.683, 7.696, 8.243], [8.329, 7.169, 12.237], [1.109, 7.606, 9.743], [6.14, 1.049, 15.316], [2.732, 5.629, 9.356], [7.82, 4.75, 7.401], [2.595, 2.684, 7.677], [5.491, 1.182, 6.514], [2.048, 9.866, 11.256], [2.537, 5.637, 11.978], [6.621, 0.554, 13.755], [4.921, 1.933, 14.639], [7.615, 5.301, 8.919], [2.109, 6.927, 8.657], [10.08, 1.79, 8.514], [5.982, 6.922, 10.616], [6.416, 6.373, 9.127], [4.412, 10.348, 8.476], [3.906, 3.559, 7.996], [4.159, 0.345, 6.94], [0.119, 5.366, 15.554], [8.555, 9.233, 18.151], [9.396, 4.462, 7.238], [4.407, 8.649, 11.679], [6.4, 9.688, 10.247], [6.806, 7.455, 6.631], [1.114, 6.364, 7.525], [6.284, 1.548, 9.011], [2.072, 2.208, 9.114], [2.573, 7.153, 5.496], [4.028, 4.717, 9.117], [5.128, 5.672, 8.464], [0.845, 3.736, 10.672], [10.037, 8.072, 9.786], [6.64, 1.864, 7.445], [7.368, 5.939, 6.376], [3.008, 3.072, 12.382], [7.168, 3.701, 16.069], [0.832, 4.205, 13.292], [0.501, 10.308, 11.486], [9.496, 8.738, 6.703], [3.752, 9.564, 6.048], [1.523, 3.654, 7.004], [3.574, 10.037, 11.813], [0.614, 2.317, 9.796], [4.555, 4.223, 10.53], [0.493, 5.216, 5.308], [7.582, 5.713, 12.455], [6.892, 3.44, 7.168], [3.386, 2.575, 18.224], [9.544, 8.254, 8.264], [1.056, 6.641, 5.933], [9.036, 7.19, 10.753], [10.037, 9.514, 10.492], [0.334, 1.35, 11.063], [3.296, 7.754, 7.912], [2.926, 1.389, 6.787], [8.011, 1.134, 7.048], [7.267, 8.449, 12.502], [1.805, 4.232, 11.959], [10.473, 7.84, 5.751], [5.292, 7.533, 6.015], [9.605, 1.288, 7.02], [10.063, 10.273, 6.638], [5.439, 0.301, 9.678], [0.107, 3.94, 6.3], [7.954, 8.522, 6.161], [10.096, 2.412, 5.911], [6.456, 4.836, 13.236], [3.248, 10.499, 13.385], [8.728, 5.672, 18.845], [1.96, 3.947, 20.875], [8.68, 0.446, 22.257], [4.197, 6.585, 15.269], [4.678, 7.452, 20.682], [3.433, 0.448, 22.266], [6.094, 2.198, 21.156], [3.431, 5.468, 18.202], [1.829, 9.248, 17.359], [1.728, 2.093, 17.302], [9.931, 3.95, 20.671], [0.639, 2.014, 19.065], [9.93, 0.449, 20.675], [4.729, 2.202, 22.633], [5.872, 10.438, 16.46], [4.679, 0.452, 20.679], [0.847, 5.698, 21.157], [3.066, 0.419, 16.993], [8.505, 7.073, 16.538], [8.621, 2.151, 18.473], [9.928, 7.45, 20.672], [1.959, 7.45, 20.877], [3.04, 7.498, 16.89], [9.977, 2.201, 22.631], [7.537, 9.199, 22.681], [7.536, 5.694, 22.686], [10.097, 8.848, 14.495], [6.094, 9.198, 21.159], [0.742, 5.997, 19.053], [5.163, 5.787, 13.548], [2.286, 2.199, 22.692], [9.648, 7.388, 18.58], [9.67, 0.491, 18.619], [0.828, 3.952, 17.498], [2.288, 9.199, 22.691], [0.563, 9.226, 19.041], [3.432, 7.448, 22.268], [7.209, 0.448, 20.865], [4.679, 3.956, 20.681], [1.959, 0.448, 20.878], [3.365, 9.17, 18.771], [0.846, 2.198, 21.16], [7.254, 2.081, 15.869], [7.194, 8.634, 16.788], [5.763, 5.789, 19.104], [9.978, 9.195, 22.631], [8.683, 7.445, 22.258], [9.581, 3.889, 18.584], [7.536, 2.196, 22.68], [4.624, 0.355, 18.428], [4.524, 7.366, 18.518], [0.845, 9.198, 21.16], [1.647, 5.88, 17.278], [7.209, 3.948, 20.866], [5.598, 7.348, 16.62], [8.11, 9.335, 14.988], [5.738, 2.062, 19.015], [7.206, 7.446, 20.873], [3.432, 3.948, 22.268], [9.978, 5.696, 22.628], [8.682, 3.946, 22.256], [3.688, 8.045, 14.25], [1.699, 2.827, 15.293], [4.729, 5.699, 22.643], [5.889, 9.101, 18.73], [2.286, 5.699, 22.688], [4.84, 3.951, 18.562], [8.561, 4.278, 16.669], [5.808, 4.114, 16.805], [4.731, 9.201, 22.637], [6.092, 5.696, 21.164], [7.31, 9.596, 13.594], [5.817, 1.963, 13.317], [7.179, 4.376, 14.59], [5.845, 3.369, 12.6], [2.996, 1.905, 14.015], [4.444, 0.711, 11.014], [5.998, 8.494, 11.111], [0.422, 0.417, 17.028], [9.139, 5.662, 16.114], [4.176, 6.63, 11.814], [2.587, 5.256, 15.33], [0.491, 7.599, 17.04], [10.462, 10.063, 13.018], [2.791, 9.275, 14.304], [4.393, 3.448, 11.761], [1.491, 9.184, 15.156]]}, "structure_after_r2SCAN": {"cell_angstrom": [10.5, 10.5, 28.0], "elements": "Si Si O O Si O Si O Si Si O O O O O O Si O O Si O O Si O O O O O Si O O O O Si O O Si Si O O Si O Si Si O O Si Si O O O O O O Si O O O O O O O Si O O Si O Si Si O O Si O O O Hf Hf O Hf Hf O Hf Hf O O O O O O Hf O O O O O O O O O Hf Hf O O O Hf Hf O O O Hf O O O O Hf O Hf O O Hf Hf O Hf Hf Hf Hf O O O O O Hf O Hf O O O O O Hf O O O Hf Be Be O O Mg O Be O Be Mg O O O Be Be O", "tags": "1010111100011110001000011011000000011001111000111010100111000110000100011122122211121221221112212221211211121222212111221211212111222211212111221111111111111111", "positions_angstrom": [[1.152, 4.002, 14.557], [3.743, 7.962, 6.348], [9.521, 7.2, 13.235], [6.683, 7.696, 8.243], [8.348, 6.963, 12.096], [1.135, 7.63, 9.739], [6.096, 0.73, 14.95], [2.733, 5.631, 9.356], [7.82, 4.75, 7.401], [2.595, 2.684, 7.677], [5.491, 1.182, 6.514], [2.053, 9.96, 11.069], [2.477, 5.523, 11.966], [6.615, 0.226, 13.427], [4.912, 1.634, 14.253], [7.615, 5.301, 8.919], [2.109, 6.927, 8.657], [10.08, 1.79, 8.514], [5.995, 6.86, 10.606], [6.416, 6.373, 9.127], [4.412, 10.348, 8.476], [3.906, 3.559, 7.996], [4.159, 0.345, 6.94], [0.057, 4.983, 15.306], [8.564, 8.839, 17.826], [9.396, 4.462, 7.238], [4.359, 8.561, 11.396], [6.446, 9.645, 10.201], [6.806, 7.455, 6.631], [1.114, 6.364, 7.525], [6.284, 1.548, 9.011], [2.072, 2.208, 9.114], [2.573, 7.153, 5.496], [4.028, 4.717, 9.117], [5.128, 5.672, 8.464], [0.78, 3.762, 10.502], [10.054, 8.051, 9.764], [6.64, 1.864, 7.445], [7.368, 5.939, 6.376], [2.964, 2.925, 12.166], [7.164, 3.322, 15.682], [0.706, 3.911, 13.036], [0.494, 10.301, 11.428], [9.496, 8.738, 6.703], [3.752, 9.564, 6.048], [1.523, 3.654, 7.004], [3.573, 9.937, 11.641], [0.592, 2.3, 9.756], [4.556, 4.262, 10.534], [0.493, 5.216, 5.308], [7.641, 5.477, 12.217], [6.892, 3.44, 7.168], [3.432, 2.114, 17.8], [9.544, 8.254, 8.264], [1.056, 6.641, 5.933], [9.079, 7.081, 10.641], [10.004, 9.488, 10.476], [0.3, 1.355, 11.046], [3.296, 7.754, 7.912], [2.926, 1.389, 6.787], [8.011, 1.134, 7.048], [7.272, 8.216, 12.368], [1.767, 4.121, 11.802], [10.473, 7.84, 5.751], [5.292, 7.533, 6.015], [9.605, 1.288, 7.02], [10.063, 10.273, 6.638], [5.489, 0.266, 9.649], [0.107, 3.94, 6.3], [7.954, 8.522, 6.161], [10.096, 2.412, 5.911], [6.539, 4.497, 12.917], [3.292, 10.197, 13.243], [8.817, 5.256, 18.477], [2.011, 3.534, 20.45], [8.73, 0.033, 21.832], [4.186, 6.14, 14.936], [4.729, 7.039, 20.256], [3.484, 0.035, 21.841], [6.144, 1.785, 20.731], [3.465, 5.052, 17.737], [1.875, 8.841, 16.98], [1.726, 1.666, 16.902], [9.981, 3.537, 20.246], [0.677, 1.558, 18.639], [9.98, 0.036, 20.25], [4.78, 1.788, 22.208], [5.788, 10.111, 16.09], [4.729, 0.039, 20.254], [0.897, 5.285, 20.732], [3.041, 0.02, 16.592], [8.413, 6.677, 16.261], [8.644, 1.712, 18.097], [9.978, 7.036, 20.246], [2.01, 7.037, 20.451], [3.022, 7.094, 16.519], [10.028, 1.788, 22.206], [7.588, 8.786, 22.255], [7.587, 5.281, 22.26], [10.176, 8.636, 14.379], [6.144, 8.785, 20.734], [0.812, 5.682, 18.642], [5.227, 5.384, 13.316], [2.337, 1.785, 22.267], [9.645, 7.005, 18.174], [9.685, 0.059, 18.205], [0.876, 3.549, 17.165], [2.338, 8.786, 22.266], [0.602, 8.822, 18.634], [3.482, 7.035, 21.843], [7.259, 0.035, 20.44], [4.73, 3.543, 20.256], [2.009, 0.035, 20.453], [3.423, 8.78, 18.363], [0.897, 1.785, 20.735], [7.237, 1.708, 15.538], [7.156, 8.277, 16.483], [5.791, 5.373, 18.676], [10.029, 8.781, 22.206], [8.733, 7.032, 21.832], [9.596, 3.451, 18.18], [7.586, 1.783, 22.255], [4.622, 0.013, 18.0], [4.542, 6.954, 18.114], [0.896, 8.784, 20.734], [1.621, 5.522, 16.877], [7.26, 3.535, 20.441], [5.568, 6.977, 16.227], [8.138, 9.106, 14.807], [5.778, 1.678, 18.588], [7.256, 7.033, 20.448], [3.482, 3.535, 21.842], [10.028, 5.282, 22.203], [8.732, 3.532, 21.831], [3.749, 7.582, 13.811], [1.626, 2.437, 14.944], [4.779, 5.286, 22.218], [5.936, 8.682, 18.316], [2.336, 5.286, 22.262], [4.855, 3.554, 18.131], [8.518, 3.88, 16.366], [5.765, 3.762, 16.336], [4.781, 8.788, 22.212], [6.142, 5.283, 20.739], [7.391, 9.351, 13.408], [5.779, 1.567, 12.868], [7.329, 4.005, 14.223], [5.896, 3.049, 12.285], [2.989, 1.637, 13.716], [4.549, 0.683, 11.05], [6.0, 8.412, 11.008], [0.385, -0.035, 16.556], [9.055, 5.286, 15.806], [4.132, 6.542, 11.787], [2.541, 4.838, 14.993], [0.432, 7.273, 16.569], [10.535, 9.95, 12.961], [2.909, 8.863, 13.993], [4.385, 3.285, 11.614], [1.634, 8.754, 14.83]]}, "run_times": ["melt and quench of 2 cells with the learned potential PET-MAD, 64 runs (160 atoms): 1,995 to 9,053 s each on 4 vCPUs (AMD EPYC, Intel Xeon).", "r²SCAN relaxation, 128 runs (160 atoms): 138 to 1,126 s each on 16 vCPUs (AMD EPYC, Intel Xeon).", "HSE06 single point, 4 runs (160 atoms): 583 to 738 s each on 16 vCPUs (Intel Xeon)."]}